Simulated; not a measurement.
{"material": "amorphous SiO₂/largely crystalline HfO₂ with an oxide layer of 75% Gd and 25% V", "family": "dipole layers between amorphous silica and largely crystalline hafnia", "design": {"dopant": "V", "codopant": "Gd", "share": 75}, "added_cations_1e14_per_cm2": {"Gd": 5.44, "V": 1.81}, "method": "Learned potentials made this structure. NEP89 quenched the two films, and PET-MAD relaxed them, and then, with every mass set to 25 u, melted the middle of the stack at 5000 K, held it at 3200 K for 4.5 ps, cooled it to 1400 K in 9 ps and then to 100 K, and relaxed it. r²SCAN in VASP at 420 eV (PAW, Γ point, dipole correction) then relaxed it for up to 12 steps, towards 0.12 eV/Å. Atoms tagged 0 stayed where the potentials put them, and those tagged 2 moved as one body. A threshold shift is the vacuum step of a blank, which is the same stack with a layer of HfO₂, less this stack's. The learned potential is poor for open 4f shells, so it melted Y in place of Gd, and only the DFT relaxation tells the two apart. There Gd is trivalent, with its 4f electrons held in the core, so their levels are left out of the gap. Our DFT code has no PAW file of Eu, Gd or Yb with 4f in the core, so VASP calculated these cells. The undoped ones are our DFT code's.", "check_against_measurements": "This method missed its check: for six elements, differences between mean shifts were 0.32 V off, where 0.25 was allowed and predicting no change gives 0.44. That supports a large change's direction, and not its size. The other quantities are unchecked. Measured with Gd alone, in other stacks: about −0.35 V from a cap of unknown dose, though +0.11 V without the gate's silicon overlayer (Caraveo-Frescas et al., Applied Physics Letters, 2012). No measured shift was compared for V.", "limits": "There is no silicon channel, gate metal or fixed charge, and the layer was put at the interface by hand. The potentials have no explicit long-range electrostatics. PET-MAD's energies favour large dipoles more than r²SCAN's do, so it probably exaggerates differences between layers. The slab's free faces can set its gap. The melt's height is fixed by an assumed volume for each oxide, which the added thickness mostly repeats.", "note": "This is one small glass. Its step scatters from glass to glass by 0.6 to 1.2 V, depending on the layer, so only the mean of many is a prediction. A state's shares are of its weight inside VASP's PAW spheres, and another division would give other shares.", "zero_of_the_shifts": "The blank only adds HfO₂ to HfO₂, which should shift nothing, yet its vacuum step lies 0.26 ± 0.05 V from that of the stack with no layer, for an unknown cause. So the zero of these shifts is unsure by about that much, and those from the blank were mostly more negative than the measured ones.", "threshold_shift_of_all_cells_V": {"mean": -0.349, "standard_error": 0.066, "cells": 128, "mean_from_the_stack_with_no_layer": -0.084}, "r2SCAN": {"vacuum_step_hafnia_less_silica_eV": -1.422, "slab_gap_eV": 2.484, "highest_filled_state_shares": {"O": 0.94, "Si": 0.0, "Hf": 0.03, "Gd": 0.03, "V": 0.01}, "lowest_empty_state_shares": {"O": 0.17, "Si": 0.0, "Hf": 0.03, "Gd": 0.01, "V": 0.79}, "threshold_shift_V": 0.192, "largest_force_left_eV_per_angstrom": 0.149, "dopants": {"Gd": {"effective_coordination_number": 4.78, "oxygen_bond_angstrom": 2.261, "share_of_its_oxygens_on_Si": 0.32, "share_of_its_oxygens_on_Hf": 0.52}, "V": {"effective_coordination_number": 3.87, "oxygen_bond_angstrom": 1.724, "share_of_its_oxygens_on_Si": 0.12, "share_of_its_oxygens_on_Hf": 0.62}}, "Si_O_Si_bridges": 44, "oxygens_on_one_Si": 8, "O_O_bonds": 0}, "structure_from_the_learned_potentials": {"cell_angstrom": [10.5, 10.5, 30.0], "elements": "O Si O O Si Si O O O O O Si O Si O Si O O Si O O O O Si Si O Si O Si O Si O O O Si Si O O Si O O O Si O Si O Si Si Si O O O Si Si O O O Si O O O O O O O Si O O O O O O O O O Hf Hf O O O O O O O O Hf O O O O O O O Hf O O O O O O Hf Hf O O O O Hf O Hf Hf O O O Hf Hf O O O O Hf O O O Hf O Hf O O O Hf Hf Hf O Hf O Hf O Hf Hf Hf Hf O O Hf Gd O Gd O V V O Gd O Gd O O O Gd O O O O O O O Gd", "tags": "1000001100100110001011011011110010101011100100010011000011100010000010102122111222221221122212122111122111111221111212211121222222222211112211111111111111111111111111", "positions_angstrom": [[8.51, 9.32, 9.889], [5.124, 1.172, 6.476], [5.323, 3.706, 8.814], [8.865, 1.651, 6.179], [7.66, 2.62, 6.698], [10.136, 1.412, 7.149], [6.037, 6.556, 15.77], [3.575, 0.462, 10.7], [8.237, 4.099, 6.446], [4.528, 6.225, 8.82], [5.448, 7.337, 12.841], [8.641, 9.618, 8.306], [7.549, 8.554, 5.455], [3.234, 0.93, 12.212], [2.732, 2.494, 12.214], [0.167, 6.698, 8.84], [8.772, 8.165, 7.604], [3.753, 8.69, 9.281], [2.863, 9.969, 9.632], [9.89, 0.076, 8.028], [9.351, 4.153, 10.357], [4.379, 0.749, 13.267], [0.75, 8.021, 8.044], [9.128, 8.325, 10.998], [1.189, 9.123, 11.909], [2.434, 0.303, 8.34], [6.37, 7.02, 11.552], [7.997, 7.5, 11.825], [2.168, 3.55, 11.086], [3.287, 4.053, 10.069], [5.025, 7.752, 8.865], [9.002, 6.321, 5.636], [6.398, 1.796, 10.528], [10.246, 2.674, 8.178], [8.144, 1.344, 13.764], [6.013, 2.256, 9.011], [10.075, 9.147, 12.037], [3.163, 4.462, 7.417], [10.003, 2.822, 9.8], [1.659, 4.97, 11.669], [7.968, 2.688, 12.65], [3.552, 1.296, 6.096], [1.809, 5.321, 7.115], [1.91, 10.398, 12.72], [9.44, 5.14, 6.664], [1.423, 5.681, 8.668], [2.34, 0.419, 6.73], [1.645, 6.075, 12.835], [8.935, 7.883, 5.996], [7.305, 10.165, 7.582], [1.55, 9.38, 10.37], [7.205, 4.903, 17.197], [4.047, 4.688, 8.809], [1.264, 8.144, 6.495], [5.156, 1.198, 8.114], [0.493, 4.634, 6.394], [6.018, 7.826, 10.154], [7.783, 1.586, 11.362], [9.089, 1.586, 10.412], [9.471, 5.82, 8.142], [0.996, 1.225, 6.325], [10.416, 8.448, 5.591], [0.209, 5.559, 13.549], [2.024, 6.709, 6.248], [6.22, 2.295, 5.986], [6.49, 9.203, 6.534], [7.465, 2.416, 8.302], [5.609, 8.139, 7.389], [10.091, 7.171, 10.289], [2.268, 9.375, 6.208], [1.01, 2.681, 10.392], [5.518, 10.246, 5.799], [4.44, 5.105, 24.495], [5.481, 5.126, 20.906], [6.924, 10.354, 22.728], [8.399, 3.355, 24.115], [9.526, 6.545, 20.361], [0.444, 8.651, 20.863], [9.482, 4.579, 16.046], [1.674, 3.351, 22.729], [4.442, 8.603, 24.492], [6.921, 3.356, 22.732], [9.647, 3.363, 22.527], [4.442, 1.604, 24.492], [2.594, 3.122, 20.02], [5.809, 5.105, 23.022], [4.4, 10.356, 22.535], [5.934, 7.078, 18.78], [0.17, 1.461, 20.822], [1.674, 6.851, 22.731], [2.0, 1.599, 24.542], [9.694, 1.607, 24.481], [8.517, 2.365, 18.039], [0.561, 5.102, 23.014], [5.336, 10.034, 18.463], [7.254, 8.606, 24.543], [1.999, 5.099, 24.544], [8.695, 7.133, 15.862], [8.183, 9.196, 17.33], [1.625, 4.238, 16.029], [0.686, 3.367, 20.387], [0.564, 8.6, 23.012], [4.396, 6.857, 22.537], [8.61, 4.854, 19.938], [3.293, 8.557, 20.298], [10.12, 6.55, 18.448], [1.672, 9.319, 19.36], [8.465, 8.237, 20.169], [5.207, 5.552, 17.625], [0.564, 1.601, 23.011], [7.255, 1.604, 24.542], [5.76, 8.722, 20.857], [4.084, 8.829, 15.059], [4.512, 10.36, 20.207], [4.533, 3.457, 20.255], [2.0, 8.603, 24.543], [5.283, 1.676, 20.775], [6.923, 6.854, 22.733], [1.677, 10.352, 22.726], [10.049, 8.246, 17.072], [3.713, 6.067, 16.461], [3.181, 1.206, 15.955], [9.693, 5.107, 24.488], [8.95, 4.181, 18.086], [9.694, 8.603, 24.483], [8.4, 6.853, 24.116], [4.394, 3.36, 22.537], [9.647, 6.856, 22.527], [7.252, 5.104, 24.545], [3.145, 3.35, 24.121], [8.4, 10.353, 24.113], [5.812, 1.604, 23.021], [9.65, 10.355, 22.527], [3.147, 10.351, 24.118], [7.67, 0.156, 19.788], [4.401, 7.032, 14.584], [2.859, 5.954, 13.849], [4.643, 6.997, 20.414], [3.146, 6.85, 24.121], [5.812, 8.605, 23.02], [9.402, 10.216, 20.433], [0.632, 5.29, 20.941], [4.757, 3.644, 18.27], [6.975, 8.967, 18.898], [2.361, 2.232, 17.639], [9.623, 1.35, 14.394], [1.886, 5.951, 17.804], [1.624, 8.142, 17.838], [0.421, 5.153, 15.318], [7.654, 5.856, 15.675], [7.704, 5.187, 14.171], [1.232, 0.597, 14.962], [1.641, 7.644, 12.388], [8.499, 4.972, 12.093], [7.152, 1.079, 15.017], [3.608, 5.867, 19.138], [0.525, 3.842, 18.495], [9.03, 0.793, 16.713], [7.785, 0.36, 12.454], [10.32, 9.949, 18.622], [2.8, 0.48, 19.214], [6.592, 5.451, 11.342], [0.603, 1.532, 16.768], [0.025, 9.546, 15.732], [0.706, 6.662, 15.985], [4.953, 0.259, 15.222]]}, "structure_after_r2SCAN": {"cell_angstrom": [10.5, 10.5, 30.0], "elements": "O Si O O Si Si O O O O O Si O Si O Si O O Si O O O O Si Si O Si O Si O Si O O O Si Si O O Si O O O Si O Si O Si Si Si O O O Si Si O O O Si O O O O O O O Si O O O O O O O O O Hf Hf O O O O O O O O Hf O O O O O O O Hf O O O O O O Hf Hf O O O O Hf O Hf Hf O O O Hf Hf O O O O Hf O O O Hf O Hf O O O Hf Hf Hf O Hf O Hf O Hf Hf Hf Hf O O Hf Gd O Gd O V V O Gd O Gd O O O Gd O O O O O O O Gd", "tags": "1000001100100110001011011011110010101011100100010011000011100010000010102122111222221221122212122111122111111221111212211121222222222211112211111111111111111111111111", "positions_angstrom": [[8.54, 9.369, 9.896], [5.124, 1.172, 6.476], [5.323, 3.706, 8.814], [8.865, 1.651, 6.179], [7.66, 2.62, 6.698], [10.136, 1.412, 7.149], [6.032, 7.147, 15.643], [3.632, 0.476, 10.698], [8.237, 4.099, 6.446], [4.528, 6.225, 8.82], [5.401, 7.588, 12.776], [8.641, 9.618, 8.306], [7.549, 8.554, 5.455], [3.296, 0.965, 12.208], [2.707, 2.509, 12.223], [0.167, 6.698, 8.84], [8.772, 8.165, 7.604], [3.753, 8.69, 9.281], [2.891, 9.993, 9.631], [9.89, 0.076, 8.028], [9.348, 4.226, 10.308], [4.458, 0.902, 13.255], [0.75, 8.021, 8.044], [9.162, 8.385, 11.006], [1.23, 9.227, 11.888], [2.434, 0.303, 8.34], [6.355, 7.176, 11.548], [7.987, 7.627, 11.826], [2.171, 3.587, 11.107], [3.283, 4.083, 10.082], [5.025, 7.752, 8.865], [9.002, 6.321, 5.636], [6.389, 1.8, 10.529], [10.246, 2.674, 8.178], [8.126, 1.737, 13.803], [6.013, 2.256, 9.011], [10.119, 9.18, 12.052], [3.163, 4.462, 7.417], [9.996, 2.876, 9.794], [1.696, 4.989, 11.757], [7.861, 2.94, 12.574], [3.552, 1.296, 6.096], [1.809, 5.321, 7.115], [1.967, 10.47, 12.712], [9.44, 5.14, 6.664], [1.423, 5.681, 8.668], [2.34, 0.419, 6.73], [1.72, 6.218, 12.789], [8.935, 7.883, 5.996], [7.305, 10.165, 7.582], [1.529, 9.503, 10.342], [7.252, 5.751, 17.204], [4.047, 4.688, 8.809], [1.264, 8.144, 6.495], [5.156, 1.198, 8.114], [0.493, 4.634, 6.394], [6.048, 7.907, 10.108], [7.766, 1.714, 11.391], [9.077, 1.668, 10.449], [9.471, 5.82, 8.142], [0.996, 1.225, 6.325], [10.416, 8.448, 5.591], [0.232, 5.897, 13.498], [2.024, 6.709, 6.248], [6.22, 2.295, 5.986], [6.49, 9.203, 6.534], [7.465, 2.416, 8.302], [5.609, 8.139, 7.389], [10.079, 7.189, 10.291], [2.268, 9.375, 6.208], [0.996, 2.753, 10.407], [5.518, 10.246, 5.799], [4.445, 5.997, 24.382], [5.507, 6.01, 20.826], [6.929, 11.246, 22.615], [8.404, 4.246, 24.002], [9.51, 7.416, 20.293], [0.474, 9.536, 20.758], [9.461, 5.316, 16.071], [1.679, 4.243, 22.616], [4.447, 9.495, 24.379], [6.926, 4.247, 22.619], [9.652, 4.255, 22.414], [4.447, 2.496, 24.379], [2.677, 3.993, 19.906], [5.814, 5.997, 22.909], [4.405, 11.248, 22.422], [5.936, 7.935, 18.68], [0.216, 2.344, 20.735], [1.68, 7.743, 22.618], [2.005, 2.491, 24.429], [9.699, 2.498, 24.368], [8.586, 3.229, 18.053], [0.566, 5.993, 22.901], [5.37, 10.846, 18.351], [7.259, 9.497, 24.43], [2.004, 5.991, 24.431], [8.728, 7.815, 15.571], [8.221, 9.811, 17.263], [1.628, 4.852, 16.042], [0.796, 4.216, 20.334], [0.569, 9.492, 22.899], [4.401, 7.748, 22.424], [8.518, 5.788, 19.96], [3.314, 9.407, 20.172], [9.999, 7.276, 18.34], [1.669, 10.124, 19.227], [8.481, 9.13, 20.143], [5.255, 6.352, 17.571], [0.57, 2.492, 22.898], [7.26, 2.495, 24.429], [5.778, 9.603, 20.748], [4.006, 9.243, 14.998], [4.517, 11.208, 20.084], [4.604, 4.324, 20.178], [2.005, 9.494, 24.43], [5.297, 2.519, 20.671], [6.928, 7.746, 22.62], [1.682, 11.244, 22.613], [10.012, 8.878, 16.89], [3.7, 6.688, 16.429], [3.233, 1.801, 15.871], [9.698, 5.998, 24.375], [8.945, 5.059, 18.141], [9.7, 9.495, 24.37], [8.405, 7.744, 24.003], [4.4, 4.251, 22.424], [9.652, 7.747, 22.414], [7.258, 5.996, 24.432], [3.15, 4.242, 24.008], [8.406, 11.244, 24.0], [5.817, 2.495, 22.908], [9.655, 11.247, 22.414], [3.152, 11.242, 24.006], [7.767, 1.014, 19.521], [4.34, 7.455, 14.529], [2.895, 6.183, 13.853], [4.665, 7.867, 20.315], [3.151, 7.742, 24.008], [5.818, 9.496, 22.907], [9.442, 11.099, 20.325], [0.629, 6.161, 20.826], [4.877, 4.47, 18.217], [7.015, 9.777, 18.836], [2.447, 2.977, 17.502], [9.609, 1.974, 14.376], [1.874, 6.642, 17.81], [1.536, 8.833, 17.813], [0.431, 5.76, 15.3], [7.695, 6.486, 15.561], [7.708, 5.606, 14.154], [1.257, 1.274, 14.824], [1.762, 7.74, 12.227], [8.513, 5.15, 12.048], [7.157, 1.552, 15.077], [3.667, 6.678, 19.088], [0.512, 4.684, 18.475], [9.076, 1.546, 16.813], [7.849, 0.602, 12.595], [10.349, 10.824, 18.543], [2.82, 1.288, 19.107], [6.56, 5.6, 11.364], [0.671, 2.251, 16.662], [0.093, 10.224, 15.683], [0.746, 7.322, 15.875], [4.974, 0.654, 15.328]]}, "run_times": ["melt and quench of 2 cells with the learned potential PET-MAD, 64 runs (166 atoms): 2,123 to 7,068 s each on 4 vCPUs (AMD EPYC, Intel Xeon).", "r²SCAN relaxation in VASP, 128 runs (166 atoms): 1,186 to 7,533 s each on 16 vCPUs (AMD EPYC, Intel Xeon).", "HSE06 single point in VASP, 4 runs (166 atoms): 1,596 to 2,105 s each on 16 vCPUs (AMD EPYC)."]}